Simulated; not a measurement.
{"formula": "CeAuBr6", "space_group": "C2/m", "property": "Bader charges", "method": {"name": "r²SCAN+rVV10, with Bader's analysis of the density", "program": "our DFT code", "known_error": "In our tests on over 100 crystals, our DFT code's and VASP's mean charges of an element differed by 0.01 e in the median, and by about 0.3 e at most, in perchlorates, where our DFT code's match a calculation with all the electrons."}, "notes": ["Sites are numbered by element in the order of the structure's list, and are given only where an element's atoms differ by 0.05 e or more.", "A Bader charge is not an oxidation state: in a salt it's usually smaller, and in an alloy it also counts how the atoms share the space.", "Our own script averages the atoms' charges, and gives any maximum of the density on a bond between two like atoms of a non-metal or metalloid to those atoms.", "The values leave out spin–orbit coupling.", "The remaining notes are on the crystal's structure and ground state.", "r²SCAN leaves the 4f electron of trivalent Ce at the Fermi level, which can make an insulator a metal. A partly filled 4f shell has several states in r²SCAN, and a calculation can end in one that is up to 0.1 eV per atom above the lowest.", "Without a U, the gap in r²SCAN+rVV10 of a compound with moments on an open d shell can be several times too narrow.", "r²SCAN+rVV10 can choose the wrong magnetic order, or give one to a crystal that really has none."], "caution": "The crystal's structure or ground state is in some doubt; see the notes after the results.", "values": {"mean_charges_e": {"Ce": 2.02, "Au": 0.45, "Br": -0.41}, "charges_of_unlike_sites_e": {"Br1": -0.49, "Br2": -0.37}, "mean_basin_volumes_Å3": {"Ce": 18.8, "Au": 21.4, "Br": 36.9}}, "structure": {"cell": {"a": 6.876, "b": 11.236, "c": 6.899, "beta": 99.72}, "sites": [["Ce", "2a", 0, 0, 0], ["Au", "2c", 0, 0, 0.5], ["Br", "4i", 0.3567, 0, 0.2379], ["Br", "8j", 0.1414, 0.1657, 0.7417]], "relaxed_in": "r²SCAN+rVV10", "starting_structure": "a calculated one from the Alexandria database"}, "ground_state": {"method": "r²SCAN+rVV10", "program": "our DFT code", "energy_above_hull_meV_per_atom": 90, "magnetic_order": "antiferromagnetic"}, "notes_on_the_results": {"notes": ["The remaining notes are on the crystal's structure and ground state.", "Its Ce comes out tetravalent, with no moment, which is doubtful in a compound without N, O, F or Cl: in our tests Ce was trivalent in all 30 such compounds that had a gap and a measured structure, though most of their formulas ask for that. So the real crystal, if it exists, may have moments on Ce, and then a narrower gap or none, whatever the method's usual error."]}, "run_times": {"this_property": ["Our DFT code, r²SCAN+rVV10 single point with Bader charges (16 atoms, 180 k-points, spin-polarised): 2.3 min on 16 vCPUs (Intel Xeon)."]}}